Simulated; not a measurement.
{"formula": "Cu2C3N3H5I2", "space_group": "P-1", "property": "refractive index and optical absorption", "method": {"name": "r²SCAN+rVV10 by independent particles, moved to HSE06's gap, without excitons, local fields, phonons or spin–orbit coupling", "program": "dft", "known_error": "In our tests on 54 crystals with direct gaps over 1.2 eV, it missed the refractive index measured below the gap by 3% on average, while Abbe numbers were about a quarter too high, and absorption near the edge was often only half the measured."}, "notes": ["Local fields would lower the index and the absorption most for light polarised perpendicular to its chains. If p, d or f levels of I form a band edge, spin–orbit coupling mixes them, which can brighten a weak or forbidden transition, though not one that parity forbids, and can shrink the spread between polarisations.", "The onsets share the error of HSE06's gap. In our tests on 80 compounds of Cu or Ag, HSE06 missed the measured gap by 0.35 eV on average, and was usually too narrow.", "Coordinates of k are in the reciprocal axes of the conventional cell.", "The remaining notes are on the crystal's structure and ground state.", "r²SCAN binds monovalent Cu in halides too weakly against divalent Cu and the metal, by 0.3 to 0.5 eV for each Cu atom in our tests against measurement. So it makes the real CuCl, CuBr and CuI unstable, and halides with less Cu too stable.", "r²SCAN+rVV10 puts Cu's and Ag's filled d levels too high, so such a compound's gap is typically 0.6 to 1.1 eV too narrow, and can close."], "caution": "Some of these results are doubtful; see the notes after them.", "structure": {"cell": {"a": 7.745, "b": 8.319, "c": 8.13, "alpha": 115.98, "beta": 97.9, "gamma": 105.73}, "sites": [["Cu", "2i", 0.0944, -0.0126, 0.1316], ["Cu", "2i", 0.3445, 0.0102, 0.9377], ["C", "2i", -0.0006, 0.3454, 0.6275], ["C", "2i", 0.1684, 0.7255, 0.51], ["C", "2i", 0.2902, 0.2656, 0.61], ["N", "2i", 0.0003, 0.1157, 0.3545], ["N", "2i", 0.0986, 0.2434, 0.5375], ["N", "2i", 0.1627, 0.8647, 0.6746], ["H", "2i", 0.0544, 0.4562, 0.7764], ["H", "2i", 0.2899, 0.6868, 0.5001], ["H", "2i", 0.3005, 0.1243, 0.5468], ["H", "2i", 0.3257, 0.3306, 0.765], ["H", "2i", 0.3843, 0.3577, 0.5711], ["I", "2i", 0.2331, 0.3052, 0.1072], ["I", "2i", 0.3428, 0.8327, 0.1316]], "relaxed_in": "r²SCAN+rVV10", "starting_structure": "a measured one from the Crystallography Open Database"}, "values": {"refractive_index_at_long_wavelengths": 1.95, "electronic_permittivity": 3.81, "refractive_index_at_589_nm": 2.02, "refractive_index_at_589_nm_by_polarisation": {"at 27° from b": 1.97, "at 49° from c": 1.99, "at 12° from a": 2.09}, "birefringence_at_long_wavelengths": 0.11, "birefringence_at_589_nm": 0.115, "abbe_number": 18, "onset_of_direct_absorption_at_1_per_μm_eV": 3.37, "onset_above_band_gap_eV": 0.06, "onset_of_direct_absorption_at_10_per_μm_eV": 4.36, "direct_absorption_at_589_nm_per_μm": 0, "efficiency_of_an_ideal_solar_cell_0.5_μm_thick_by_direct_absorption_percent": 1.8}, "ground_state": {"method": "r²SCAN+rVV10", "program": "dft", "energy_above_hull_meV_per_atom": 226, "magnetic_order": "none"}, "notes_on_the_results": {"notes": ["Every transition is moved up by 1.15 eV, which makes the least direct gap 3.37 eV, as in HSE06. The band gap in HSE06 is 3.31 eV, and without phonons nothing is absorbed between the two.", "The transition across r²SCAN+rVV10's least direct gap, at a point near k = (0, −0.36, 0.21), is weak: its Kane energy 2|p|²/m is 0.10 eV, as a mean over polarisations. The first transition at that point whose mean Kane energy is 1 eV or more lies 2.87 eV higher.", "Some polarisation reaches 1 per μm at 3.37 eV, and at 3.50 eV all of them do, a spread of 0.13 eV. The first polarisation lies at 24° from a and the last at 45° from b, 84° apart.", "Up to 10 eV, the mean ε₂, smoothed, has peaks of 0.73 at 3.8 eV, 2.4 at 4.7 eV and 5.1 at 8.5 eV.", "Spin–orbit coupling, which is left out, narrows the least direct gap by 0.09 eV, and may move the onsets by as much."]}, "run_times": {"this_property": ["HSE06 single point with band energies (30 atoms, 3×3×3 k-mesh, bands at 9 k-points): 45 s on 32 vCPUs (AMD EPYC).", "r²SCAN+rVV10 single point with independent-particle optics, 2 runs (30 atoms, 48 k-points): 34 s (1 k-point for the optics, 43 empty bands) and 7.3 min (92 empty bands) on 16 vCPUs (AMD EPYC).", "Together these used 2.5 vCPU-hours."]}}